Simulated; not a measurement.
{"formula": "NiCu3", "space_group": "Pmmm", "property": "optical response and colour of a metal", "method": {"name": "r²SCAN", "program": "dft", "known_error": "In our tests on 21 metals, its reflectance near 633 nm missed the measured one by 4 percentage points in the median, but by 19 to 28 in copper, TiN and AuAl₂, and in an earlier test by 38 in VN."}, "notes": ["The spectrum is that of independent particles, without local fields or spin–orbit coupling. The free electrons' damping isn't calculated, but taken as 0.1 eV. The transitions between bands are smeared by 0.1 eV, and their lifetimes, which would smooth peaks and dips, are left out.", "A reflectance is a flat surface's at normal incidence, and the colour is that of its mirror reflection in daylight. They and ε are means over polarisations. The film is free-standing and has that mean ε, and the sunlight is AM1.5G. The sphere is far smaller than the wavelength, and a value for a range is a mean over photon energy.", "r²SCAN puts the filled d bands of Cu too high, so any transitions from them begin too low, in a true metal by some tenths of an eV.", "The lowest plasmon is taken as the first energy at which ε₁ rises through zero with an ε₂ under 2, or under 5 if that zero is sharp. The strongest peak of energy loss can lie far higher. Over 8 eV ε₁ often grazes zero, so the plasmon can be many eV wide, and another zero could have counted. Its energy hasn't been tested against measurement."], "structure": {"cell": {"a": 2.513, "b": 3.518, "c": 5.034}, "sites": [["Ni", "1a", 0, 0, 0], ["Cu", "1c", 0, 0, 0.5], ["Cu", "2t", 0.5, 0.5, 0.2463]], "relaxed_in": "r²SCAN", "starting_structure": "a calculated one from the Alexandria database"}, "values": {"unscreened_plasma_energy_of_free_electrons_eV": 6.13, "least_unscreened_plasma_energy_over_polarisations_eV": 5.94, "polarisation_of_plasmon_and_onset": "none, as they are those of the mean ε", "lowest_plasmon_eV": 10.85, "interband_onset_eV": null, "reflectance_percent": {"450 nm": 60, "550 nm": 64, "633 nm": 65, "650 nm": 65}, "permittivity_at_633_nm": {"ε1": -10, "ε2": 19}, "interband_ε2": {"0.5 eV": 50, "0.75 eV": 38, "1 eV": 39, "1.25 eV": 30, "1.5 eV": 23, "2 eV": 18, "3 eV": 9.5, "5 eV": 5.5}, "plasmonic_quality_−ε1/ε2_at_633_nm": 0.54, "colour_CIELAB": {"L*": 84, "a*": -1, "b*": 4, "C*": 4}, "sunlight_absorbed_by_an_opaque_piece_percent": 31, "daylight_through_a_10_nm_film_percent": 25, "width_of_hyperbolic_range_eV": 0.0, "absorption_of_a_small_sphere_in_water_um2_per_um3": {"400 to 700 nm": 19, "700 to 1350 nm": 4.3}, "mean_interband_ε2_from_800_to_2500_nm": 35}, "ground_state": {"method": "r²SCAN", "program": "dft", "energy_above_hull_meV_per_atom": 29, "magnetic_order": "none"}, "notes_on_the_results": {"notes": ["The free electrons' plasma energy is 6.13 eV (6.1 along a, 6.3 along b and 5.9 along c). The mean ε₁ first rises through zero at 4.74 eV, but with an ε₂ of 4.3 that is too damped to count as a plasmon. With such a loss a zero counts only if its width is under a fifth of its energy, and this one's width is 1.30 eV. The lowest zero that is sharp, or has little loss, is the plasmon at 10.85 eV.", "Up to 8 eV, the mean ε₂ of the transitions between bands has a local peak of 8.9 at 5.2 eV. It is already over 1 at 0.3 eV, the lowest energy that is looked at, so no onset is given. A clear window, in which it stays under 1 just above the plasmon, is looked for only where the plasmon lies under 5 eV.", "At 633 nm, depending on the polarisation, it reflects 66% along a, 61% along b and 67% along c, a contrast of 6 points.", "Between 0.5 and 5 eV, a small sphere of it in water absorbs with its most prominent peak at 4.40 eV, where its cross-section for each volume is 84 μm² per μm³ and ε is −1.7 + 4.8i for the polarisation that absorbs most. The sphere's plasmon needs ε₁ near −3.5 and a small ε₂.", "From 4.71 eV to 4.77 eV, ε₁ is negative for one polarisation and positive for another. But to count as hyperbolic it has to be larger in size than ε₂ in both, and no such range is 0.05 eV wide. Within that stretch it comes nearest at 4.73 eV, where ε is −0.24 + 4.7i along a, 0.17 + 4.0i along b and −0.16 + 4.2i along c."]}, "run_times": {"this_property": ["r²SCAN single point with independent-particle optics (4 atoms, 1,296 k-points, 21 empty bands): 12 min on 4 vCPUs (AMD EPYC)."]}}